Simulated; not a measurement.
{"formula": "NiB2S4O16", "space_group": "C2/c", "property": "orbital make-up of the electronic states", "method": {"name": "r²SCAN+U (U = 2.4 eV on Ni), with Löwdin's projections of the states", "program": "our DFT code", "known_error": "In our tests on eleven compounds of Cr to Ni, VASP's U, which acts on other orbitals than our DFT code's, gave the d states 1 to 9 points more of the valence edge, in one made the lowest empty state another band's, and moved the d states' centre up by up to 0.4 eV and the anion's p down by up to 0.6 in the five where those were compared, while another choice of orbitals often changes a share by 10 to 60% of itself."}, "notes": ["Our DFT code projects the states on free atoms' orbitals, made orthogonal by Löwdin's method, and our own script averages over energy, so counts and shares are approximate.", "A shell's centre is the mean energy of the middle 80% of its filled states, over all its element's atoms, and its marks are the means around their 10% and 90% points. Its count includes its share of the bonds, so a formally empty shell has one too.", "Energies are from the valence-band top, and states are counted down to −12 eV. A shell may have gaps between its marks, so its centre is a mean and needn't be a level. Weight in a distant band can pull a mark far out, and the centre too.", "The U lowers the filled states of the shell that it acts on and raises the empty ones, so these figures depend on its size.", "The shares of the highest filled and the lowest empty state are means over any states that are degenerate with them. Those within 0.3 eV can differ, since a flatter band nearby can outweigh that state.", "The rest of the states lies in shells that aren't named, such as most elements' outer s, or in no orbital, as between the atoms. Most metals' empty p shells aren't projected on, so their neighbours' counts and shares take in part of that weight.", "The remaining notes are on the crystal's structure and ground state.", "In our tests on oxides of divalent Mn or Ni, the gap in r²SCAN with a U was mostly too narrow, by up to 1.8 eV.", "r²SCAN+U can choose the wrong magnetic order, or give one to a crystal that really has none."], "caution": "Some of these results are doubtful; see the notes after them.", "structure": {"cell": {"a": 17.352, "b": 5.306, "c": 14.43, "beta": 125.8}, "sites": [["Ni", "4e", 0, 0.0917, 0.25], ["B", "8f", 0.2317, 0.2249, 0.1249], ["S", "8f", 0.1308, 0.0733, 0.6685], ["S", "8f", 0.1339, 0.4149, 0.9066], ["O", "8f", 0.0753, 0.289, 0.6092], ["O", "8f", 0.0767, 0.3628, 0.3737], ["O", "8f", 0.0852, 0.1767, 0.8709], ["O", "8f", 0.0938, 0.1043, 0.21], ["O", "8f", 0.15, 0.072, 0.0923], ["O", "8f", 0.1956, 0.447, 0.8641], ["O", "8f", 0.2036, 0.4196, 0.0366], ["O", "8f", 0.2333, 0.1431, 0.7693]], "relaxed_in": "r²SCAN+U (U = 2.4 eV on Ni)", "starting_structure": "a calculated one from the Open Quantum Materials Database"}, "values": {"filled_shells": {"Ni 3d": {"electrons_per_atom": 8.1, "centre_eV": -2.22, "lower_mark_eV": -4.9, "upper_mark_eV": -0.6}, "B 2p": {"electrons_per_atom": 1.1, "centre_eV": -7.94, "lower_mark_eV": -10.7, "upper_mark_eV": -3.4}, "S 3p": {"electrons_per_atom": 1.3, "centre_eV": -6.67, "lower_mark_eV": -9.7, "upper_mark_eV": -2.8}, "O 2p": {"electrons_per_atom": 4.8, "centre_eV": -3.27, "lower_mark_eV": -8.2, "upper_mark_eV": -0.5}}, "shares_within_0.3_eV_of_the_valence_band_top_percent": {"O 2p": 90, "Ni 3d": 8, "the rest": 2}, "shares_within_0.3_eV_of_the_conduction_band_bottom_percent": {"Ni 3d": 87, "O 2p": 5, "S 3p": 2, "the rest": 6}, "shares_of_the_highest_filled_state_percent": {"O 2p": 92, "Ni 3d": 6, "S 3p": 1, "the rest": 2}, "shares_of_the_lowest_empty_state_percent": {"Ni 3d": 87, "O 2p": 4, "S 3p": 1, "the rest": 7}, "other_spins_edge_below_the_valence_band_top_eV": 0.04, "other_spins_edge_above_the_conduction_band_bottom_eV": 2.49, "top_and_bottom_have_opposite_spins": true}, "ground_state": {"method": "r²SCAN+U", "program": "our DFT code", "energy_above_hull_meV_per_atom": 0, "magnetic_order": "ferromagnetic", "kind_of_order_is_decided_in_this_method": false}, "notes_on_the_results": {"notes": ["What a shell has below the lowest energy that is counted, as in the 2s bands of N, O and F, is left out, so its count can be short. That limit may run through a band here, so the marks and centres of B 2p may depend on it.", "The remaining notes are on the crystal's structure and ground state.", "The magnetic order is undecided, since the lowest states are too close to rank with confidence.", "The gap depends on the order: in r²SCAN+U and on the same k-points, another state, with opposed spins and no net moment, has a gap that is 0.12 eV wider."]}, "run_times": {"this_property": ["Our DFT code, r²SCAN+U single point with density of states (46 atoms, 5×5×5 k-mesh, 11×11×11 k-mesh for the density of states, spin-polarised): 11 min on 16 vCPUs (AMD EPYC)."]}}